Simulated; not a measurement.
{"formula": "Y6Cu2In", "space_group": "Immm", "property": "plasma frequency and Fermi velocity", "method": {"name": "r²SCAN", "program": "The DFT code and BoltzTraP2 26.3.1", "known_error": "In our tests on 28 metals, its plasma frequencies missed the measured ones by 13% in the median and were mostly too high, most of all in the magnets Fe and FeSn, at 1.7 and 2.6 times the measured."}, "notes": ["BoltzTraP2 interpolated the bands from 512 irreducible k-points. The sums over the Fermi surface are at 300 K, without spin–orbit coupling. The plasma frequency is Drude's, unscreened. All electrons are taken to have one mean free path λ, which isn't calculated. Correlations that make electrons heavier are left out.", "These are the figures of the magnetic order that is given, and can change much with that order."], "caution": "The crystal's structure or ground state is in some doubt; see the notes after the results.", "structure": {"cell": {"a": 9.462, "b": 9.921, "c": 10.245}, "sites": [["Y", "8l", 0, 0.302, 0.2357], ["Y", "8m", 0.1931, 0, 0.1765], ["Y", "8n", 0.2856, 0.3165, 0], ["Cu", "4g", 0, 0.1534, 0], ["Cu", "4i", 0, 0, 0.3814], ["In", "2b", 0, 0.5, 0.5], ["In", "2d", 0.5, 0, 0.5]], "relaxed_in": "r²SCAN", "starting_structure": "a calculated one from the Alexandria database"}, "values": {"plasma_frequency_eV": 1.64, "rms_fermi_velocity_1e5_m_per_s": 1.91, "resistivity_times_mean_free_path_1e-16_ohm_m2": 38.0, "lowest_plasma_frequency_eV": 1.47, "highest_plasma_frequency_eV": 1.79, "resistivity_times_mean_free_path_along_best_axis_1e-16_ohm_m2": 31.5, "resistivity_times_mean_free_path_along_worst_axis_1e-16_ohm_m2": 46.8, "spin_polarisation_of_current_percent": 11}, "ground_state": {"method": "r²SCAN", "program": "dft", "energy_above_hull_meV_per_atom": 11, "magnetic_order": "ferromagnetic", "kind_of_order_is_decided_in_this_method": false}, "notes_on_the_results": {"notes": ["The plasma frequency is 1.79 eV along a, 1.64 along b and 1.47 along c, with a root mean square of 1.64.", "The resistivity times λ is 31.5 × 10⁻¹⁶ Ω m² along a, 38.9 along b and 46.8 along c, with a harmonic mean of 38.0.", "The mean plasma frequency is 1.22 eV for the majority spin and 1.09 eV for the minority spin, which add in squares. In these sums the two spins have 0.29 and 0.47 states per eV and atom, with root-mean-square velocities of 2.30 and 1.62 × 10⁵ m/s. With one relaxation time, the current's spin polarisation is 11%, in favour of the majority spin.", "The remaining notes are on the crystal's structure and ground state.", "DFT often gives a metal weak moments that the real one lacks, so this one's may not be real."]}, "run_times": {"this_property": ["r²SCAN single point with band energies, 8 runs (18 atoms, 192 k-points, spin-polarised): from 73 s (bands at 38 k-points) to 3.7 min (bands at 320 k-points) on 16 vCPUs (AMD EPYC), summing to 20 min.", "BoltzTraP2, band interpolation and Boltzmann transport, 4 runs (18 atoms, 22 bands): from 5 s (38 irreducible k-points) to 7 s (512 irreducible k-points) on 4 vCPUs (AMD EPYC), summing to 23 s.", "Together these used 5.4 vCPU-hours."]}}